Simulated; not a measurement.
{"formula": "MnRh6In5", "space_group": "Cmmm", "property": "magnetic moments under pressure", "method": {"name": "r²SCAN, from cells of slightly less and more volume with the shape and atoms relaxed, at 0 K", "program": "dft", "known_error": "In our tests of r²SCAN on three strongly magnetic metals, the net moment's fall with pressure was within 12% of the measured one in two of them, but three times too small in YFe₂, and in 29 crystals whose d ln m/d ln V was 1 or more, another meta-GGA found no magnetic order in half, and typically differed by a factor of two in the rest."}, "notes": ["The remaining notes are on the crystal's structure and ground state.", "r²SCAN can give a metal moments that are too large, or that the real one lacks, and can choose the wrong order."], "values": {"log_moment_slope_with_log_volume": 0.23, "hydrostatic_bulk_modulus_GPa": 172}, "structure": {"cell": {"a": 4.491, "b": 13.484, "c": 6.364}, "sites": [["Mn", "2a", 0, 0, 0], ["Rh", "4l", 0, 0.5, 0.2495], ["Rh", "8n", 0, 0.1662, 0.2476], ["In", "2d", 0, 0, 0.5], ["In", "4i", 0, 0.337, 0], ["In", "4j", 0, 0.3331, 0.5]], "relaxed_in": "r²SCAN", "starting_structure": "a calculated one from the Alexandria database"}, "ground_state": {"method": "r²SCAN", "program": "dft", "energy_above_hull_meV_per_atom": 0, "magnetic_order": "ferromagnetic"}, "notes_on_the_results": {"notes": ["With 2% less and more volume (steps of 0.02 in ln V), and the shape and atoms relaxed, in the same magnetic order, the pressure changes by +3.61 and −3.26 GPa, which is a bulk modulus of 172 GPa. Each 1% of volume changes a by 0.33%, b by 0.34% and c by 0.33%.", "The integral of the spin density's size, which is 0.44 μB per atom, changes by −0.46% when squeezed and by +0.45% when stretched, so d ln m/d ln V is 0.23. The net moment changes by −0.019 and +0.019 μB per formula unit."]}, "run_times": {"this_property": ["r²SCAN relaxation in a fixed cell, 8 runs (12 atoms, 480 k-points, spin-polarised): from 23 s (1 step) to 54 s (3 steps) on 16 vCPUs, summing to 4.9 min."]}}